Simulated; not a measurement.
{"formula": "Pd2Al5", "space_group": "C2/c", "property": "orbital make-up of the electronic states", "method": {"name": "r²SCAN, with Löwdin's projections of the states", "program": "our DFT code", "known_error": "In our tests on 61 crystals, our DFT code and VASP agreed within 0.05 eV on a centre and 1 point on a share nine times in ten, but another choice of orbitals often changes a share by 10 to 60% of itself, and typically moves a centre by 0.1 eV, or by 0.3 for an early metal's d and 0.7 for a metal's p."}, "notes": ["Our DFT code projects the states on free atoms' orbitals, made orthogonal by Löwdin's method, and our own script averages over energy, so counts and shares are approximate.", "A shell's centre is the mean energy of the middle 80% of its filled states, over all its element's atoms, and its marks are the means around their 10% and 90% points. Its count includes its share of the bonds, so a formally empty shell has one too.", "Energies are from the Fermi level, and states are counted down to −12 eV, or −17 for Al 3p. A shell may have gaps between its marks, so its centre is a mean and needn't be a level. Weight in a distant band can pull a mark far out, and the centre too.", "Densities of states are of both spins, and are converged to about 5%, except beside narrow peaks and in dips. Those at the Fermi level are averaged over about 0.1 eV, so beside a steep edge they take in its tail.", "The rest of the states lies in shells that aren't named, such as most elements' outer s, or in no orbital, as between the atoms. Most metals' empty p shells aren't projected on, so their neighbours' counts and shares take in part of that weight."], "structure": {"cell": {"a": 14.249, "b": 4.552, "c": 7.069, "beta": 104.3}, "sites": [["Pd", "8f", 0.1203, 0.1862, 0.0981], ["Al", "4e", 0, 0.8402, 0.25], ["Al", "8f", 0.0744, 0.3254, 0.4281], ["Al", "8f", 0.1979, 0.2813, 0.7972]], "relaxed_in": "r²SCAN", "starting_structure": "a calculated one from the Alexandria database"}, "values": {"filled_shells": {"Pd 4d": {"electrons_per_atom": 9.3, "centre_eV": -4.66, "lower_mark_eV": -6.2, "upper_mark_eV": -2.9}, "Al 3p": {"electrons_per_atom": 2.2, "centre_eV": -4.25, "lower_mark_eV": -8.5, "upper_mark_eV": -0.9}}, "states_at_the_fermi_level_per_eV_per_atom": 0.21, "mean_states_per_eV_per_atom_in_ranges_from_the_fermi_level": {"−1.5 to 0 eV": 0.28, "−0.3 to 0 eV": 0.21, "0 to 0.3 eV": 0.19, "0 to 1.5 eV": 0.27}, "shares_at_the_fermi_level_percent": {"Al 3p": 61, "Pd 4d": 13, "the rest": 26}, "states_at_the_fermi_level_per_eV_per_atom_of_its_element": {"Pd 4d": 0.097, "Al 3p": 0.18}}, "ground_state": {"method": "r²SCAN", "program": "our DFT code", "energy_above_hull_meV_per_atom": 43, "magnetic_order": "none"}, "notes_on_the_results": {"notes": ["Within 1.5 eV of the Fermi level the density of states, per eV and atom and averaged over about 0.1 eV, is highest (0.42) at the upper end of that range. Within 1.5 eV of the Fermi level it is lowest (0.19) at +0.25 eV."]}, "run_times": {"this_property": ["Our DFT code, r²SCAN single point with density of states (14 atoms, 320 k-points, 2,250-point k-mesh for the density of states): 55 s on 16 vCPUs (AMD EPYC)."]}}